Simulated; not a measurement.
{"formula": "BaLa2F8", "space_group": "C2/m", "property": "phonon spectrum", "method": {"name": "harmonic phonons by finite displacements in r²SCAN", "program": "The DFT code for the forces and phonopy 4.13 for the interpolation, with our own scripts for the force constants and sums", "known_error": "In our tests of r²SCAN on insulators without moments, the highest optical frequency at Γ, without any longitudinal shift, was typically 1.3% from the measured one (91 crystals) and the entropy at 298 K 1.2% (62), with nine in ten within about 6 and 4%, but one soft polar mode was 30% too low."}, "notes": ["The force constants are from frozen waves at 6 distinct wavevectors, on a superlattice that is at least 8 Å across.", "The LO–TO splitting is from Born charges and ε∞ found by perturbation theory with r²SCAN.", "The optical frequencies at Γ are without the shift of the longitudinal modes.", "On a superlattice under 10 Å across the displacements may be off by 5% or more, since it has few of the long waves on which they rest.", "The sums over the modes are given whether or not the crystal survives to each temperature, and leave out anharmonicity and thermal expansion.", "An instability between the calculated wavevectors could be missed, as could a weak one to a uniform strain.", "The Debye temperature is that of a Debye spectrum with the same mean frequency, and can lie far from the usual one, which rests on the sound waves.", "The dispersion's lines are in the reciprocal axes of the conventional cell, and run from Γ up to the wave that doubles the primitive cell. A point with * is interpolated, which is least sure for the lowest branches, and can make a real mode imaginary. At ζ = 0 the longitudinal modes have their shift for that direction. On a superlattice under 10 Å across, a low mode with * can be off by half or more, as one was in our test of HfVGe.", "Wavevectors q are in the reciprocal axes of the conventional cell.", "The remaining notes are on the crystal's structure and ground state.", "The gap of a halide in r²SCAN is typically 25 to 35% too narrow, by our tests."], "structure": {"cell": {"a": 14.483, "b": 4.06, "c": 6.105, "beta": 113.77}, "sites": [["Ba", "2a", 0, 0, 0], ["La", "4i", 0.327, 0, 0.3266], ["F", "4i", 0.1033, 0, 0.469], ["F", "4i", 0.1795, 0, 0.9505], ["F", "4i", 0.301, 0, 0.6916], ["F", "4i", 0.4722, 0, 0.2429]], "relaxed_in": "r²SCAN", "starting_structure": "a calculated one from the Alexandria database"}, "values": {"has_imaginary_modes": false, "highest_frequency_cm-1": 443, "optical_frequencies_at_gamma_cm-1": [43, 76, 78, 103, 109, 133, 141, 142, 167, 172, 181, 195, 209, 209, 218, 242, 250, 250, 262, 270, 277, 290, 295, 310, 324, 325, 327, 328, 400, 407], "highest_longitudinal_frequency_at_gamma_cm-1": 443, "frequencies_at_zone_boundary_cm-1": {"q = (1/2, 1/2, 1/2)": [29, 52, 57, 83, 88, 92, 101, 110, 121, 156, 159, 174, 174, 186, 190, 211, 218, 228, 228, 238, 249, 261, 270, 276, 298, 313, 318, 320, 322, 339, 372, 410, 416], "q = (1/2, 1/2, 0)": [39, 75, 78, 84, 100, 105, 111, 114, 128, 144, 152, 153, 171, 172, 192, 212, 219, 231, 242, 246, 251, 256, 269, 277, 289, 308, 313, 321, 328, 341, 375, 407, 415], "q = (0, 0, 1/2)": [41, 52, 62, 66, 70, 73, 95, 122, 126, 129, 132, 155, 170, 180, 202, 211, 232, 232, 233, 236, 250, 254, 282, 284, 303, 321, 321, 323, 329, 334, 382, 416, 428], "q = (1, 0, 0)": [44, 54, 56, 66, 85, 86, 88, 110, 121, 132, 158, 162, 178, 187, 189, 204, 214, 230, 232, 239, 254, 262, 276, 289, 303, 316, 316, 321, 327, 344, 400, 405, 412], "q = (1, 0, 1/2)": [58, 65, 67, 72, 74, 79, 86, 102, 127, 129, 142, 152, 157, 177, 206, 209, 220, 229, 235, 242, 261, 270, 277, 287, 289, 301, 323, 329, 329, 341, 396, 420, 421]}, "dispersion_cm-1": {"(ζ, 0, 0)": {"ζ = 0": [0, 0, 0, 76, 78, 89, 103, 126, 133, 142, 143, 171, 172, 181, 195, 209, 209, 218, 242, 250, 261, 262, 277, 290, 295, 310, 324, 325, 327, 328, 400, 406, 413], "ζ = 1/2*": [26, 31, 46, 66, 85, 86, 101, 116, 132, 132, 152, 164, 180, 182, 192, 206, 213, 219, 239, 248, 257, 259, 277, 290, 299, 312, 319, 323, 327, 338, 399, 408, 412], "ζ = 1": [44, 54, 56, 66, 85, 86, 88, 110, 121, 132, 158, 162, 178, 187, 189, 204, 214, 230, 232, 239, 254, 262, 276, 289, 303, 316, 316, 321, 327, 344, 400, 405, 412]}, "(0, ζ, 0)": {"ζ = 0": [0, 0, 0, 43, 76, 80, 103, 109, 141, 142, 167, 172, 173, 181, 209, 209, 218, 220, 242, 250, 261, 270, 277, 290, 295, 303, 310, 324, 325, 328, 400, 407, 432], "ζ = 1/2*": [42, 72, 80, 91, 93, 108, 108, 112, 128, 145, 152, 154, 171, 172, 194, 205, 227, 233, 238, 248, 249, 258, 265, 274, 294, 307, 315, 317, 328, 342, 375, 408, 415], "ζ = 1": [44, 54, 56, 66, 85, 86, 88, 110, 121, 132, 158, 162, 178, 187, 189, 204, 214, 230, 232, 239, 254, 262, 276, 289, 303, 316, 316, 321, 327, 344, 400, 405, 412]}, "(0, 0, ζ)": {"ζ = 0": [0, 0, 0, 46, 76, 78, 103, 110, 133, 142, 144, 172, 181, 185, 195, 209, 218, 242, 249, 250, 257, 261, 277, 278, 290, 307, 310, 324, 327, 328, 400, 406, 436], "ζ = 1/4*": [26, 39, 52, 65, 73, 79, 89, 109, 131, 131, 139, 166, 170, 188, 204, 206, 221, 237, 240, 244, 252, 257, 280, 283, 301, 306, 316, 322, 328, 339, 390, 411, 432], "ζ = 1/2": [41, 52, 62, 66, 70, 73, 95, 122, 126, 129, 132, 155, 170, 180, 202, 211, 232, 232, 233, 236, 250, 254, 282, 284, 303, 321, 321, 323, 329, 334, 382, 416, 428]}}, "density_of_states": {"bin_width_cm-1": 25, "percent_of_modes": [0, 4, 7, 8, 7, 6, 8, 5, 7, 9, 8, 6, 10, 5, 1, 2, 6, 0]}, "mean_frequency_cm-1": 214, "mean_frequency_by_element_cm-1": {"Ba": 106, "La": 138, "F": 247}, "debye_temperature_of_the_mean_frequency_K": 411, "widest_gap_cm-1": 14, "branch_groups": [{"branches": 30, "range_cm-1": [0, 358], "kinetic_energy_percent": {"F": 71, "La": 19}}, {"branches": 3, "range_cm-1": [372, 443], "kinetic_energy_percent": {"F": 94}}], "zero_point_energy_meV_per_atom": 39.9, "vibrational_free_energy_meV_per_atom": {"50 K": 39, "100 K": 36, "200 K": 20, "298 K": -5, "600 K": -126, "1000 K": -344}, "vibrational_entropy_J_per_K_mol_atoms": {"50 K": 3.1, "100 K": 9.3, "200 K": 20.9, "298 K": 29.4, "600 K": 45.9, "1000 K": 58.4}, "isochoric_heat_capacity_J_per_K_mol_atoms": {"50 K": 5.6, "100 K": 12.8, "200 K": 20.0, "298 K": 22.5, "600 K": 24.3, "1000 K": 24.7}, "isochoric_specific_heat_at_298_K_J_per_g_K": 0.436, "mean_on_site_force_constant_N_per_m": {"Ba": 118, "La": 211, "F": 79}, "rms_displacement_along_one_axis_at_298_K_Å": {"Ba": 0.108, "La": 0.088, "F": 0.139}, "rms_displacement_along_one_axis_at_0_K_Å": {"Ba": 0.04, "La": 0.035, "F": 0.069}, "rms_displacement_by_axis_at_298_K_Å": {"Ba": {"a": 0.119, "b": 0.089, "c": 0.092}, "La": {"a": 0.095, "b": 0.077, "c": 0.082}, "F": {"a": 0.151, "b": 0.133, "c": 0.136}}}, "ground_state": {"method": "r²SCAN", "program": "dft", "energy_above_hull_meV_per_atom": 24, "magnetic_order": "none"}, "notes_on_the_results": {"notes": ["The zone's boundary is listed only where a wave doubles the cell. The softest mode there has 58% of its kinetic energy on F and 41% on Ba. F moves furthest."]}, "run_times": {"this_property": ["r²SCAN single point, 97 runs: from 14 s (11 atoms, 72 k-points) to 48 s (22 atoms, 36 k-points) on 4 vCPUs (Intel Xeon), summing to 55 min.", "r²SCAN DFPT permittivity and Born charges with their ground state (11 atoms, 60 k-points, further k-points of its own for the field's response): 7 s on 16 vCPUs (AMD EPYC).", "phonopy, phonon spectrum and thermal properties from given force constants (11 atoms): 6 s on 4 vCPUs (AMD EPYC).", "phonopy, phonon density of states from given force constants (11 atoms): 3 s on 4 vCPUs (AMD EPYC).", "phonopy, phonon dispersion from given force constants (11 atoms): 2 s on 4 vCPUs (AMD EPYC).", "Together these used 3.7 vCPU-hours."]}}